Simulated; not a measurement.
{"formula": "BaAu2GeSe2S2", "space_group": "C2", "property": "dielectric response", "method": {"name": "r²SCAN perturbation theory for the field, and r²SCAN+rVV10 finite displacements for the vibrations, at 0 K", "program": "dft", "known_error": "In our tests against measurements, in r²SCAN, electronic permittivities over 5, in transition metals' compounds, were typically 16% too high (12 crystals), and static ones under 20 in those compounds were 13% off (10, mostly measured at room temperature)."}, "notes": ["In our tests on crystals that have gaps under 1.5 eV and no Pb or Bi, the electronic permittivity was up to 40% off.", "The indices and the reflectance, at normal incidence, hold well below the gap and above the vibrations, and the polarisability is by Clausius and Mossotti's relation. A single permittivity is a mean over directions, and the single index and the reflectance follow from the mean electronic permittivity. The principal indices are listed lowest first, and the birefringence is their spread.", "Tensors have x along a and y in the plane of a and b, and a Born tensor is that of the atom at its site's listed position, with a row for each direction of the field.", "The listed frequencies are harmonic, at Γ and transverse, with each degenerate set given once. Stability away from Γ wasn't calculated.", "The static permittivity is for a cell that keeps its shape, so it leaves out any part from a piezoelectric strain.", "The values leave out spin–orbit coupling."], "caution": "Some of these results are doubtful; see the notes after them.", "structure": {"cell": {"a": 11.365, "b": 6.527, "c": 7.835, "beta": 134.06}, "sites": [["Ba", "2a", 0, 0, 0], ["Au", "4c", 0.1785, 0.01, 0.669], ["Ge", "2b", 0, 0.4956, 0.5], ["Se", "4c", 0.1701, 0.7068, 0.8442], ["S", "4c", 0.1604, 0.3089, 0.489]], "relaxed_in": "r²SCAN+rVV10", "starting_structure": "a calculated one from the Open Quantum Materials Database"}, "values": {"static_permittivity": 12.4, "electronic_permittivity": 6.77, "ionic_permittivity": 5.67, "refractive_index": 2.6, "principal_refractive_indices": [2.446, 2.581, 2.769], "birefringence": 0.323, "reflectance_below_the_gap": 0.198, "electronic_polarisability_Å3_per_formula_unit": 32.8, "static_permittivity_tensor": [[10.8, 0, -2.3], [0, 13.7, 0], [-2.3, 0, 12.9]], "electronic_permittivity_tensor": [[6.11, 0, -0.26], [0, 7.66, 0], [-0.26, 0, 6.54]], "born_charges_e": [{"site": "Ba", "mean": 2.9, "tensor": [[3.33, 0, 0.17], [0, 2.25, 0], [0.15, 0, 3.13]]}, {"site": "Au", "mean": 0.42, "tensor": [[0.31, 0.16, -0.29], [0.11, 0.7, -0.13], [-0.33, -0.23, 0.26]]}, {"site": "Ge", "mean": 2.66, "tensor": [[2.2, 0, 0.47], [0, 3.44, 0], [0.54, 0, 2.34]]}, {"site": "Se", "mean": -1.48, "tensor": [[-1.29, 0.27, -0.03], [0.14, -1.6, -0.49], [-0.04, 0.03, -1.55]]}, {"site": "S", "mean": -1.72, "tensor": [[-1.78, 0.12, 0], [0.63, -1.94, -0.18], [0.03, -0.18, -1.45]]}], "infrared_active_frequencies_cm-1": [32, 34, 51, 62, 70, 75, 83, 110, 116, 129, 135, 165, 177, 206, 207, 232, 275, 311, 314, 346, 368], "permittivity_that_each_adds": [1.33, 1.61, 0.01, 0.33, 0.16, 0.32, 0.0, 0.29, 0.2, 0.21, 0.01, 0.06, 0.39, 0.02, 0.05, 0.1, 0.14, 0.07, 0.07, 0.19, 0.11], "other_optical_frequencies_cm-1": [], "highest_polar_longitudinal_frequency_cm-1": 379}, "ground_state": {"method": "r²SCAN+rVV10", "program": "dft", "energy_above_hull_meV_per_atom": 31, "magnetic_order": "none"}, "notes_on_the_results": {"notes": ["The least direct gap is only 0.92 eV in r²SCAN+rVV10, whose gaps are usually too narrow, so the electronic permittivity and the figures that grow with it may be too large. In our tests r²SCAN's ε∞ was 7% above measurement in GaAs, but 29% in Cu₂O, whose band edge has d states.", "Of the 5.67 that the ions add to the mean permittivity, 1.61 comes from the vibration at 34 cm⁻¹ (kinetic energy 54% Ba, 26% Au and 14% Se) and 1.33 from that at 32 cm⁻¹ (55% Ba, 21% Au and 18% Se). The polar vibrations' mean frequency, weighted by what each adds and taken over inverse squares, is 44 cm⁻¹.", "The lowest optical vibration's kinetic energy is 55% Ba, 21% Au and 18% Se, and the highest one's 67% S and 33% Ge.", "The remaining notes are on the crystal's structure and ground state.", "At its size, the gap in r²SCAN+rVV10 is typically 20 to 40% too narrow, by our tests, and can be under half the real one."]}, "run_times": {"this_property": ["r²SCAN+rVV10 finite-difference Γ-point phonons with their ground state (8 atoms, 108 k-points): 2.5 min on 16 vCPUs (Intel Xeon).", "r²SCAN DFPT permittivity and Born charges with their ground state (8 atoms, 108 k-points, further k-points of its own for the field's response): 44 s on 16 vCPUs (Intel Xeon).", "Together these used 52 vCPU-minutes."]}}